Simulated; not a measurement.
{"formula": "Ca2Al2Sn2O9", "space_group": "Pbcn", "property": "infrared spectrum", "method": {"name": "r²SCAN, from the harmonic vibrations at Γ and the Born charges", "program": "dft", "known_error": "In our tests of r²SCAN on 200 measured infrared and Raman lines of 41 crystals, half of the frequencies were within 1.6% and nine in ten within 7%, soft ones worst, but no intensity was compared with a measurement."}, "notes": ["By symmetry, the optical modes are 22Ag + 23B1g + 22B2g + 23B3g, seen in Raman spectra alone; 22B1u + 21B2u + 22B3u, seen in infrared spectra alone; and 22Au, seen in neither.", "Only a few kinds of bond are examined in naming a mode's motion, so it may also stretch others.", "The lines are at their harmonic, transverse frequencies. Stability away from Γ wasn't calculated. Intensities are areas, averaged over directions and for a mole of the formula as it's written. A relative one has the largest as 100, and is null where symmetry forbids the line. Brackets give the direction of the field that is absorbed. Only the main shares of the kinetic energy are given.", "The values leave out spin–orbit coupling.", "The remaining notes are on the crystal's structure and ground state.", "The gap in r²SCAN is typically 20 to 30% too narrow, by our tests."], "caution": "Some of these results are doubtful; see the notes after them.", "structure": {"cell": {"a": 8.995, "b": 5.5, "c": 14.914}, "sites": [["Ca", "8d", 0.0669, 0.1376, 0.1459], ["Al", "8d", 0.1568, 0.3093, 0.5286], ["Sn", "8d", 0.1554, 0.3661, 0.834], ["O", "4c", 0, 0.4732, 0.25], ["O", "8d", 0.0146, 0.2279, 0.9259], ["O", "8d", 0.1618, 0.3089, 0.4095], ["O", "8d", 0.1674, 0.0353, 0.7723], ["O", "8d", 0.2271, 0.4199, 0.0717]], "relaxed_in": "r²SCAN", "starting_structure": "a measured one from the Crystallography Open Database"}, "values": {"infrared_active_lines": 65, "strongest_line_cm-1": 550, "its_intensity_km_per_mol": 845, "total_intensity_km_per_mol": 10106, "highest_polar_longitudinal_frequency_cm-1": 908, "lines": [{"frequency_cm-1": 71, "symmetry": "B1u (∥ c)", "relative_intensity": 0, "raman_active": false, "kinetic_energy": "Sn 40%, O 28%, Ca 16%"}, {"frequency_cm-1": 72, "symmetry": "Ag", "relative_intensity": null, "raman_active": true, "kinetic_energy": "Sn 60%, O 22%"}, {"frequency_cm-1": 82, "symmetry": "B1g", "relative_intensity": null, "raman_active": true, "kinetic_energy": "Sn 64%, O 21%"}, {"frequency_cm-1": 89, "symmetry": "Au", "relative_intensity": null, "raman_active": false, "kinetic_energy": "O 35%, Sn 27%, Ca 21%"}, {"frequency_cm-1": 103, "symmetry": "B3g", "relative_intensity": null, "raman_active": true, "kinetic_energy": "Sn 64%, O 19%"}, {"frequency_cm-1": 109, "symmetry": "B1g", "relative_intensity": null, "raman_active": true, "kinetic_energy": "Sn 63%, O 18%"}, {"frequency_cm-1": 110, "symmetry": "B3u (∥ a)", "relative_intensity": 1, "raman_active": false, "kinetic_energy": "Sn 57%, O 35%"}, {"frequency_cm-1": 110, "symmetry": "B2u (∥ b)", "relative_intensity": 1, "raman_active": false, "kinetic_energy": "Sn 67%, O 20%"}, {"frequency_cm-1": 117, "symmetry": "B3g", "relative_intensity": null, "raman_active": true, "kinetic_energy": "Sn 53%, O 23%, Ca 18%"}, {"frequency_cm-1": 125, "symmetry": "Ag", "relative_intensity": null, "raman_active": true, "kinetic_energy": "O 34%, Ca 32%, Al 26%"}, {"frequency_cm-1": 127, "symmetry": "B2g", "relative_intensity": null, "raman_active": true, "kinetic_energy": "Sn 47%, O 23%, Ca 17%"}, {"frequency_cm-1": 134, "symmetry": "B3u (∥ a)", "relative_intensity": 0, "raman_active": false, "kinetic_energy": "Sn 46%, O 28%, Ca 18%"}, {"frequency_cm-1": 135, "symmetry": "B3g", "relative_intensity": null, "raman_active": true, "kinetic_energy": "O 37%, Al 26%, Ca 19%"}, {"frequency_cm-1": 136, "symmetry": "Au", "relative_intensity": null, "raman_active": false, "kinetic_energy": "Sn 61%, O 31%"}, {"frequency_cm-1": 144, "symmetry": "B1g", "relative_intensity": null, "raman_active": true, "kinetic_energy": "Ca 51%, O 33%"}, {"frequency_cm-1": 145, "symmetry": "Ag", "relative_intensity": null, "raman_active": true, "kinetic_energy": "Sn 60%, O 21%"}, {"frequency_cm-1": 149, "symmetry": "B1u (∥ c)", "relative_intensity": 0, "raman_active": false, "kinetic_energy": "Sn 46%, O 21%, Ca 20%"}, {"frequency_cm-1": 155, "symmetry": "B3g", "relative_intensity": null, "raman_active": true, "kinetic_energy": "Sn 46%, Ca 29%, O 19%"}, {"frequency_cm-1": 155, "symmetry": "B2g", "relative_intensity": null, "raman_active": true, "kinetic_energy": "Sn 76%, O 16%"}, {"frequency_cm-1": 161, "symmetry": "B2u (∥ b)", "relative_intensity": 0, "raman_active": false, "kinetic_energy": "O 31%, Sn 25%, Al 22%"}, {"frequency_cm-1": 161, "symmetry": "Au", "relative_intensity": null, "raman_active": false, "kinetic_energy": "Sn 43%, Ca 40%"}, {"frequency_cm-1": 167, "symmetry": "B3u (∥ a)", "relative_intensity": 3, "raman_active": false, "kinetic_energy": "Ca 71%, O 17%"}, {"frequency_cm-1": 168, "symmetry": "B1g", "relative_intensity": null, "raman_active": true, "kinetic_energy": "O 37%, Ca 33%, Sn 15%"}, {"frequency_cm-1": 171, "symmetry": "B1u (∥ c)", "relative_intensity": 3, "raman_active": false, "kinetic_energy": "Sn 66%, O 16%"}, {"frequency_cm-1": 172, "symmetry": "B3g", "relative_intensity": null, "raman_active": true, "kinetic_energy": "Sn 35%, Ca 32%, O 24%"}, {"frequency_cm-1": 178, "symmetry": "B2g", "relative_intensity": null, "raman_active": true, "kinetic_energy": "Ca 53%, Sn 27%, O 18%"}, {"frequency_cm-1": 184, "symmetry": "Ag", "relative_intensity": null, "raman_active": true, "kinetic_energy": "O 42%, Ca 26%, Sn 23%"}, {"frequency_cm-1": 185, "symmetry": "Au", "relative_intensity": null, "raman_active": false, "kinetic_energy": "Sn 51%, Ca 25%, O 21%"}, {"frequency_cm-1": 189, "symmetry": "B2u (∥ b)", "relative_intensity": 0, "raman_active": false, "kinetic_energy": "Ca 43%, O 34%, Al 18%"}, {"frequency_cm-1": 190, "symmetry": "B1u (∥ c)", "relative_intensity": 3, "raman_active": false, "kinetic_energy": "Ca 45%, Sn 31%, O 16%"}, {"frequency_cm-1": 199, "symmetry": "B2g", "relative_intensity": null, "raman_active": true, "kinetic_energy": "Ca 46%, Sn 38%, O 15%"}, {"frequency_cm-1": 201, "symmetry": "Ag", "relative_intensity": null, "raman_active": true, "kinetic_energy": "O 54%, Ca 26%"}, {"frequency_cm-1": 205, "symmetry": "B2u (∥ b)", "relative_intensity": 10, "raman_active": false, "kinetic_energy": "Ca 39%, Sn 33%"}, {"frequency_cm-1": 210, "symmetry": "B2g", "relative_intensity": null, "raman_active": true, "kinetic_energy": "Ca 32%, O 29%, Al 21%"}, {"frequency_cm-1": 210, "symmetry": "B3u (∥ a)", "relative_intensity": 1, "raman_active": false, "kinetic_energy": "Ca 67%, O 21%"}, {"frequency_cm-1": 210, "symmetry": "Ag", "relative_intensity": null, "raman_active": true, "kinetic_energy": "Sn 63%"}, {"frequency_cm-1": 213, "symmetry": "B1g", "relative_intensity": null, "raman_active": true, "kinetic_energy": "Ca 64%, O 25%"}, {"frequency_cm-1": 218, "symmetry": "Au", "relative_intensity": null, "raman_active": false, "kinetic_energy": "Ca 61%, O 23%"}, {"frequency_cm-1": 220, "symmetry": "B2u (∥ b)", "relative_intensity": 1, "raman_active": false, "kinetic_energy": "Sn 51%, O 28%"}, {"frequency_cm-1": 224, "symmetry": "B1u (∥ c)", "relative_intensity": 0, "raman_active": false, "kinetic_energy": "O 50%, Ca 36%"}, {"frequency_cm-1": 225, "symmetry": "B3g", "relative_intensity": null, "raman_active": true, "kinetic_energy": "O 65%, Ca 17%, Sn 16%"}, {"frequency_cm-1": 233, "symmetry": "B3g", "relative_intensity": null, "raman_active": true, "kinetic_energy": "Ca 62%, O 25%"}, {"frequency_cm-1": 234, "symmetry": "B1g", "relative_intensity": null, "raman_active": true, "kinetic_energy": "Ca 55%, O 36%"}, {"frequency_cm-1": 236, "symmetry": "B3u (∥ a)", "relative_intensity": 49, "raman_active": false, "kinetic_energy": "Ca 61%, O 31%"}, {"frequency_cm-1": 237, "symmetry": "B1u (∥ c)", "relative_intensity": 2, "raman_active": false, "kinetic_energy": "Ca 49%, O 39%"}, {"frequency_cm-1": 244, "symmetry": "B2g", "relative_intensity": null, "raman_active": true, "kinetic_energy": "Ca 58%, O 33%"}, {"frequency_cm-1": 246, "symmetry": "Au", "relative_intensity": null, "raman_active": false, "kinetic_energy": "O 47%, Ca 35%"}, {"frequency_cm-1": 247, "symmetry": "B3g", "relative_intensity": null, "raman_active": true, "kinetic_energy": "O 73%"}, {"frequency_cm-1": 249, "symmetry": "B1u (∥ c)", "relative_intensity": 35, "raman_active": false, "kinetic_energy": "Ca 48%, O 41%"}, {"frequency_cm-1": 251, "symmetry": "B1g", "relative_intensity": null, "raman_active": true, "kinetic_energy": "Sn 78%, O 18%"}, {"frequency_cm-1": 254, "symmetry": "Ag", "relative_intensity": null, "raman_active": true, "kinetic_energy": "Ca 52%, O 22%, Al 15%"}, {"frequency_cm-1": 254, "symmetry": "B3u (∥ a)", "relative_intensity": 23, "raman_active": false, "kinetic_energy": "Sn 63%, O 20%"}, {"frequency_cm-1": 257, "symmetry": "B2u (∥ b)", "relative_intensity": 26, "raman_active": false, "kinetic_energy": "Ca 77%"}, {"frequency_cm-1": 260, "symmetry": "B3g", "relative_intensity": null, "raman_active": true, "kinetic_energy": "Ca 44%, O 34%, Sn 15%"}, {"frequency_cm-1": 263, "symmetry": "Au", "relative_intensity": null, "raman_active": false, "kinetic_energy": "O 46%, Ca 34%"}, {"frequency_cm-1": 266, "symmetry": "B1u (∥ c)", "relative_intensity": 52, "raman_active": false, "kinetic_energy": "O 60%, Ca 22%"}, {"frequency_cm-1": 268, "symmetry": "B2g", "relative_intensity": null, "raman_active": true, "kinetic_energy": "O 78%"}, {"frequency_cm-1": 272, "symmetry": "B1g", "relative_intensity": null, "raman_active": true, "kinetic_energy": "Ca 43%, O 42%"}, {"frequency_cm-1": 273, "symmetry": "Ag", "relative_intensity": null, "raman_active": true, "kinetic_energy": "Ca 43%, O 42%"}, {"frequency_cm-1": 276, "symmetry": "B3u (∥ a)", "relative_intensity": 2, "raman_active": false, "kinetic_energy": "O 51%, Sn 26%, Ca 21%"}, {"frequency_cm-1": 278, "symmetry": "B2g", "relative_intensity": null, "raman_active": true, "kinetic_energy": "O 35%, Ca 33%, Sn 26%"}, {"frequency_cm-1": 280, "symmetry": "Au", "relative_intensity": null, "raman_active": false, "kinetic_energy": "Ca 47%, Sn 28%, O 22%"}, {"frequency_cm-1": 281, "symmetry": "B2u (∥ b)", "relative_intensity": 6, "raman_active": false, "kinetic_energy": "O 69%"}, {"frequency_cm-1": 281, "symmetry": "B1u (∥ c)", "relative_intensity": 3, "raman_active": false, "kinetic_energy": "O 78%"}, {"frequency_cm-1": 284, "symmetry": "B3g", "relative_intensity": null, "raman_active": true, "kinetic_energy": "O 48%, Ca 35%"}, {"frequency_cm-1": 290, "symmetry": "B2u (∥ b)", "relative_intensity": 2, "raman_active": false, "kinetic_energy": "O 88%"}, {"frequency_cm-1": 290, "symmetry": "B1g", "relative_intensity": null, "raman_active": true, "kinetic_energy": "O 71%, Al 16%"}, {"frequency_cm-1": 292, "symmetry": "Ag", "relative_intensity": null, "raman_active": true, "kinetic_energy": "O 44%, Ca 37%, Al 15%"}, {"frequency_cm-1": 294, "symmetry": "B3u (∥ a)", "relative_intensity": 3, "raman_active": false, "kinetic_energy": "O 76%, Al 20%"}, {"frequency_cm-1": 296, "symmetry": "B1g", "relative_intensity": null, "raman_active": true, "kinetic_energy": "O 76%"}, {"frequency_cm-1": 301, "symmetry": "Ag", "relative_intensity": null, "raman_active": true, "kinetic_energy": "O 89%"}, {"frequency_cm-1": 301, "symmetry": "B2g", "relative_intensity": null, "raman_active": true, "kinetic_energy": "O 65%, Al 23%"}, {"frequency_cm-1": 304, "symmetry": "B1u (∥ c)", "relative_intensity": 1, "raman_active": false, "kinetic_energy": "O 81%"}, {"frequency_cm-1": 305, "symmetry": "B3u (∥ a)", "relative_intensity": 4, "raman_active": false, "kinetic_energy": "O 87%"}, {"frequency_cm-1": 308, "symmetry": "Au", "relative_intensity": null, "raman_active": false, "kinetic_energy": "O 77%"}, {"frequency_cm-1": 312, "symmetry": "B3u (∥ a)", "relative_intensity": 1, "raman_active": false, "kinetic_energy": "O 76%"}, {"frequency_cm-1": 313, "symmetry": "B2u (∥ b)", "relative_intensity": 30, "raman_active": false, "kinetic_energy": "O 76%"}, {"frequency_cm-1": 314, "symmetry": "B3g", "relative_intensity": null, "raman_active": true, "kinetic_energy": "O 76%, Al 18%"}, {"frequency_cm-1": 315, "symmetry": "B2g", "relative_intensity": null, "raman_active": true, "kinetic_energy": "O 74%, Ca 16%"}, {"frequency_cm-1": 323, "symmetry": "Au", "relative_intensity": null, "raman_active": false, "kinetic_energy": "O 78%"}, {"frequency_cm-1": 323, "symmetry": "Ag", "relative_intensity": null, "raman_active": true, "kinetic_energy": "O 49%, Ca 30%, Al 15%"}, {"frequency_cm-1": 329, "symmetry": "B1g", "relative_intensity": null, "raman_active": true, "kinetic_energy": "O 87%"}, {"frequency_cm-1": 334, "symmetry": "B1u (∥ c)", "relative_intensity": 0, "raman_active": false, "kinetic_energy": "O 86%"}, {"frequency_cm-1": 335, "symmetry": "B3g", "relative_intensity": null, "raman_active": true, "kinetic_energy": "O 86%"}, {"frequency_cm-1": 345, "symmetry": "B2u (∥ b)", "relative_intensity": 8, "raman_active": false, "kinetic_energy": "O 50%, Ca 29%, Al 19%"}, {"frequency_cm-1": 352, "symmetry": "Ag", "relative_intensity": null, "raman_active": true, "kinetic_energy": "O 83%"}, {"frequency_cm-1": 354, "symmetry": "B3g", "relative_intensity": null, "raman_active": true, "kinetic_energy": "O 87%"}, {"frequency_cm-1": 356, "symmetry": "B1g", "relative_intensity": null, "raman_active": true, "kinetic_energy": "O 74%, Al 15%"}, {"frequency_cm-1": 359, "symmetry": "B1u (∥ c)", "relative_intensity": 4, "raman_active": false, "kinetic_energy": "O 65%, Al 28%"}, {"frequency_cm-1": 364, "symmetry": "B2u (∥ b)", "relative_intensity": 73, "raman_active": false, "kinetic_energy": "O 68%, Al 18%"}, {"frequency_cm-1": 365, "symmetry": "B3u (∥ a)", "relative_intensity": 39, "raman_active": false, "kinetic_energy": "O 66%, Al 27%"}, {"frequency_cm-1": 366, "symmetry": "B2g", "relative_intensity": null, "raman_active": true, "kinetic_energy": "O 72%"}, {"frequency_cm-1": 372, "symmetry": "B1g", "relative_intensity": null, "raman_active": true, "kinetic_energy": "O 83%"}, {"frequency_cm-1": 375, "symmetry": "Au", "relative_intensity": null, "raman_active": false, "kinetic_energy": "O 55%, Al 27%"}, {"frequency_cm-1": 380, "symmetry": "B2g", "relative_intensity": null, "raman_active": true, "kinetic_energy": "O 78%"}, {"frequency_cm-1": 381, "symmetry": "Au", "relative_intensity": null, "raman_active": false, "kinetic_energy": "O 72%, Sn 17%"}, {"frequency_cm-1": 383, "symmetry": "B3u (∥ a)", "relative_intensity": 24, "raman_active": false, "kinetic_energy": "O 87%"}, {"frequency_cm-1": 385, "symmetry": "Ag", "relative_intensity": null, "raman_active": true, "kinetic_energy": "O 93%"}, {"frequency_cm-1": 387, "symmetry": "B2u (∥ b)", "relative_intensity": 31, "raman_active": false, "kinetic_energy": "O 76%"}, {"frequency_cm-1": 399, "symmetry": "B2g", "relative_intensity": null, "raman_active": true, "kinetic_energy": "O 75%, Al 21%"}, {"frequency_cm-1": 400, "symmetry": "Au", "relative_intensity": null, "raman_active": false, "kinetic_energy": "O 83%"}, {"frequency_cm-1": 404, "symmetry": "Ag", "relative_intensity": null, "raman_active": true, "kinetic_energy": "O 88%"}, {"frequency_cm-1": 404, "symmetry": "B3g", "relative_intensity": null, "raman_active": true, "kinetic_energy": "O 91%"}, {"frequency_cm-1": 405, "symmetry": "B2u (∥ b)", "relative_intensity": 0, "raman_active": false, "kinetic_energy": "O 81%"}, {"frequency_cm-1": 408, "symmetry": "B3u (∥ a)", "relative_intensity": 50, "raman_active": false, "kinetic_energy": "O 62%, Al 30%"}, {"frequency_cm-1": 409, "symmetry": "B1g", "relative_intensity": null, "raman_active": true, "kinetic_energy": "O 68%, Al 29%"}, {"frequency_cm-1": 416, "symmetry": "B1u (∥ c)", "relative_intensity": 12, "raman_active": false, "kinetic_energy": "O 86%"}, {"frequency_cm-1": 424, "symmetry": "B2g", "relative_intensity": null, "raman_active": true, "kinetic_energy": "O 71%"}, {"frequency_cm-1": 427, "symmetry": "B1u (∥ c)", "relative_intensity": 1, "raman_active": false, "kinetic_energy": "O 93%"}, {"frequency_cm-1": 432, "symmetry": "B2u (∥ b)", "relative_intensity": 45, "raman_active": false, "kinetic_energy": "O 91%"}, {"frequency_cm-1": 434, "symmetry": "Au", "relative_intensity": null, "raman_active": false, "kinetic_energy": "O 81%"}, {"frequency_cm-1": 458, "symmetry": "Ag", "relative_intensity": null, "raman_active": true, "kinetic_energy": "O 68%, Al 29%"}, {"frequency_cm-1": 462, "symmetry": "B3g", "relative_intensity": null, "raman_active": true, "kinetic_energy": "O 76%, Al 21%"}, {"frequency_cm-1": 470, "symmetry": "B3u (∥ a)", "relative_intensity": 25, "raman_active": false, "kinetic_energy": "O 94%"}, {"frequency_cm-1": 474, "symmetry": "Au", "relative_intensity": null, "raman_active": false, "kinetic_energy": "O 76%, Al 22%"}, {"frequency_cm-1": 474, "symmetry": "B1u (∥ c)", "relative_intensity": 0, "raman_active": false, "kinetic_energy": "O 72%, Al 23%"}, {"frequency_cm-1": 477, "symmetry": "B1g", "relative_intensity": null, "raman_active": true, "kinetic_energy": "O 98%"}, {"frequency_cm-1": 479, "symmetry": "B3g", "relative_intensity": null, "raman_active": true, "kinetic_energy": "O 86%"}, {"frequency_cm-1": 483, "symmetry": "B2g", "relative_intensity": null, "raman_active": true, "kinetic_energy": "O 95%"}, {"frequency_cm-1": 485, "symmetry": "B3u (∥ a)", "relative_intensity": 17, "raman_active": false, "kinetic_energy": "O 69%, Al 26%"}, {"frequency_cm-1": 489, "symmetry": "Ag", "relative_intensity": null, "raman_active": true, "kinetic_energy": "O 81%, Al 18%"}, {"frequency_cm-1": 489, "symmetry": "B2u (∥ b)", "relative_intensity": 2, "raman_active": false, "kinetic_energy": "O 65%, Al 29%"}, {"frequency_cm-1": 499, "symmetry": "Au", "relative_intensity": null, "raman_active": false, "kinetic_energy": "O 85%"}, {"frequency_cm-1": 501, "symmetry": "B3g", "relative_intensity": null, "raman_active": true, "kinetic_energy": "O 72%, Al 19%"}, {"frequency_cm-1": 503, "symmetry": "B1u (∥ c)", "relative_intensity": 0, "raman_active": false, "kinetic_energy": "O 80%"}, {"frequency_cm-1": 512, "symmetry": "B1g", "relative_intensity": null, "raman_active": true, "kinetic_energy": "O 88%"}, {"frequency_cm-1": 519, "symmetry": "Ag", "relative_intensity": null, "raman_active": true, "kinetic_energy": "O 88%"}, {"frequency_cm-1": 521, "symmetry": "B2u (∥ b)", "relative_intensity": 35, "raman_active": false, "kinetic_energy": "O 94%"}, {"frequency_cm-1": 522, "symmetry": "B3u (∥ a)", "relative_intensity": 31, "raman_active": false, "kinetic_energy": "O 97%"}, {"frequency_cm-1": 543, "symmetry": "B2g", "relative_intensity": null, "raman_active": true, "kinetic_energy": "O 83%, Al 15%"}, {"frequency_cm-1": 550, "symmetry": "B1u (∥ c)", "relative_intensity": 100, "raman_active": false, "kinetic_energy": "O 85%"}, {"frequency_cm-1": 551, "symmetry": "B1g", "relative_intensity": null, "raman_active": true, "kinetic_energy": "O 76%, Al 20%"}, {"frequency_cm-1": 556, "symmetry": "B2u (∥ b)", "relative_intensity": 33, "raman_active": false, "kinetic_energy": "O 84%"}, {"frequency_cm-1": 562, "symmetry": "Ag", "relative_intensity": null, "raman_active": true, "kinetic_energy": "O 85%"}, {"frequency_cm-1": 565, "symmetry": "B3u (∥ a)", "relative_intensity": 0, "raman_active": false, "kinetic_energy": "O 91%"}, {"frequency_cm-1": 566, "symmetry": "B1g", "relative_intensity": null, "raman_active": true, "kinetic_energy": "O 89%"}, {"frequency_cm-1": 568, "symmetry": "Au", "relative_intensity": null, "raman_active": false, "kinetic_energy": "O 91%"}, {"frequency_cm-1": 571, "symmetry": "B3g", "relative_intensity": null, "raman_active": true, "kinetic_energy": "O 93%"}, {"frequency_cm-1": 587, "symmetry": "B2g", "relative_intensity": null, "raman_active": true, "kinetic_energy": "O 92%"}, {"frequency_cm-1": 588, "symmetry": "B1u (∥ c)", "relative_intensity": 60, "raman_active": false, "kinetic_energy": "O 90%"}, {"frequency_cm-1": 592, "symmetry": "Au", "relative_intensity": null, "raman_active": false, "kinetic_energy": "O 94%"}, {"frequency_cm-1": 593, "symmetry": "B2g", "relative_intensity": null, "raman_active": true, "kinetic_energy": "O 78%"}, {"frequency_cm-1": 597, "symmetry": "B3g", "relative_intensity": null, "raman_active": true, "kinetic_energy": "O 59%, Al 40%"}, {"frequency_cm-1": 600, "symmetry": "B1u (∥ c)", "relative_intensity": 20, "raman_active": false, "kinetic_energy": "O 69%, Al 28%"}, {"frequency_cm-1": 605, "symmetry": "B3u (∥ a)", "relative_intensity": 1, "raman_active": false, "kinetic_energy": "O 96%"}, {"frequency_cm-1": 609, "symmetry": "B1g", "relative_intensity": null, "raman_active": true, "kinetic_energy": "O 86%"}, {"frequency_cm-1": 611, "symmetry": "Ag", "relative_intensity": null, "raman_active": true, "kinetic_energy": "O 59%, Al 34%"}, {"frequency_cm-1": 614, "symmetry": "B2u (∥ b)", "relative_intensity": 0, "raman_active": false, "kinetic_energy": "O 78%, Al 20%"}, {"frequency_cm-1": 618, "symmetry": "B3u (∥ a)", "relative_intensity": 10, "raman_active": false, "kinetic_energy": "Al 75%, O 24%", "motion": "stretches Al–O"}, {"frequency_cm-1": 620, "symmetry": "Au", "relative_intensity": null, "raman_active": false, "kinetic_energy": "Al 75%, O 24%", "motion": "stretches Al–O"}, {"frequency_cm-1": 638, "symmetry": "B1g", "relative_intensity": null, "raman_active": true, "kinetic_energy": "Al 64%, O 35%", "motion": "stretches Al–O"}, {"frequency_cm-1": 640, "symmetry": "B2g", "relative_intensity": null, "raman_active": true, "kinetic_energy": "Al 68%, O 31%", "motion": "stretches Al–O"}, {"frequency_cm-1": 663, "symmetry": "B3g", "relative_intensity": null, "raman_active": true, "kinetic_energy": "O 85%"}, {"frequency_cm-1": 722, "symmetry": "B3u (∥ a)", "relative_intensity": 0, "raman_active": false, "kinetic_energy": "O 81%, Al 18%", "motion": "stretches Al–O"}, {"frequency_cm-1": 723, "symmetry": "B2g", "relative_intensity": null, "raman_active": true, "kinetic_energy": "O 81%, Al 18%", "motion": "stretches Al–O"}, {"frequency_cm-1": 723, "symmetry": "B1g", "relative_intensity": null, "raman_active": true, "kinetic_energy": "O 81%, Al 18%", "motion": "stretches Al–O"}, {"frequency_cm-1": 723, "symmetry": "Au", "relative_intensity": null, "raman_active": false, "kinetic_energy": "O 81%, Al 18%", "motion": "stretches Al–O"}, {"frequency_cm-1": 751, "symmetry": "Ag", "relative_intensity": null, "raman_active": true, "kinetic_energy": "O 70%, Al 30%", "motion": "stretches Al–O"}, {"frequency_cm-1": 755, "symmetry": "B3g", "relative_intensity": null, "raman_active": true, "kinetic_energy": "O 68%, Al 31%", "motion": "stretches Al–O"}, {"frequency_cm-1": 771, "symmetry": "B1u (∥ c)", "relative_intensity": 47, "raman_active": false, "kinetic_energy": "O 70%, Al 29%", "motion": "stretches Al–O"}, {"frequency_cm-1": 795, "symmetry": "B2u (∥ b)", "relative_intensity": 23, "raman_active": false, "kinetic_energy": "O 72%, Al 27%", "motion": "stretches Al–O"}, {"frequency_cm-1": 805, "symmetry": "B3u (∥ a)", "relative_intensity": 90, "raman_active": false, "kinetic_energy": "O 77%, Al 23%", "motion": "stretches Al–O"}, {"frequency_cm-1": 808, "symmetry": "B1g", "relative_intensity": null, "raman_active": true, "kinetic_energy": "O 76%, Al 23%", "motion": "stretches Al–O"}, {"frequency_cm-1": 808, "symmetry": "Au", "relative_intensity": null, "raman_active": false, "kinetic_energy": "O 76%, Al 23%", "motion": "stretches Al–O"}, {"frequency_cm-1": 809, "symmetry": "Ag", "relative_intensity": null, "raman_active": true, "kinetic_energy": "O 80%, Al 19%", "motion": "stretches Al–O"}, {"frequency_cm-1": 809, "symmetry": "B2g", "relative_intensity": null, "raman_active": true, "kinetic_energy": "O 77%, Al 23%", "motion": "stretches Al–O"}, {"frequency_cm-1": 813, "symmetry": "B3g", "relative_intensity": null, "raman_active": true, "kinetic_energy": "O 79%, Al 20%", "motion": "stretches Al–O"}, {"frequency_cm-1": 828, "symmetry": "B1u (∥ c)", "relative_intensity": 18, "raman_active": false, "kinetic_energy": "O 73%, Al 26%", "motion": "stretches Al–O"}, {"frequency_cm-1": 841, "symmetry": "B2u (∥ b)", "relative_intensity": 74, "raman_active": false, "kinetic_energy": "O 70%, Al 30%", "motion": "stretches Al–O"}, {"frequency_cm-1": 850, "symmetry": "Ag", "relative_intensity": null, "raman_active": true, "kinetic_energy": "O 73%, Al 26%", "motion": "stretches Al–O"}, {"frequency_cm-1": 853, "symmetry": "B3g", "relative_intensity": null, "raman_active": true, "kinetic_energy": "O 74%, Al 26%", "motion": "stretches Al–O"}, {"frequency_cm-1": 871, "symmetry": "B1u (∥ c)", "relative_intensity": 26, "raman_active": false, "kinetic_energy": "O 72%, Al 27%", "motion": "stretches Al–O"}, {"frequency_cm-1": 880, "symmetry": "B3u (∥ a)", "relative_intensity": 26, "raman_active": false, "kinetic_energy": "O 86%", "motion": "stretches Al–O"}, {"frequency_cm-1": 880, "symmetry": "Au", "relative_intensity": null, "raman_active": false, "kinetic_energy": "O 86%", "motion": "stretches Al–O"}, {"frequency_cm-1": 891, "symmetry": "B1g", "relative_intensity": null, "raman_active": true, "kinetic_energy": "O 84%, Al 16%", "motion": "stretches Al–O"}, {"frequency_cm-1": 893, "symmetry": "B2g", "relative_intensity": null, "raman_active": true, "kinetic_energy": "O 83%, Al 17%", "motion": "stretches Al–O"}, {"frequency_cm-1": 894, "symmetry": "B2u (∥ b)", "relative_intensity": 4, "raman_active": false, "kinetic_energy": "O 67%, Al 32%", "motion": "stretches Al–O"}]}, "ground_state": {"method": "r²SCAN", "program": "dft", "energy_above_hull_meV_per_atom": 0, "magnetic_order": "none"}, "notes_on_the_results": {"notes": ["The second strongest line, at 805 cm⁻¹, is 90% as strong as the strongest, so a small error could make them change places.", "The Born charges, as means over directions and each element's atoms, are 2.39 for Ca, 2.70 for Al, 3.95 for Sn and −2.01 for O. A line's dipole needn't follow from the mean Born charges, since their principal values run from −2.87 to −1.42 for O."]}, "run_times": {"this_property": ["r²SCAN DFPT Γ-point phonons, permittivity and Born charges with their ground state (60 atoms, 12 k-points, further k-points of its own for the field's response): 10 s on one H100 GPU."]}}